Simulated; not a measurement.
{"formula": "Gd4N2Se3", "space_group": "C2/m", "property": "effective masses", "method": {"name": "r²SCAN without spin–orbit coupling or phonons, as the bare bands' conductivity masses, averaged over each edge's carriers at 300 K", "program": "The DFT code and BoltzTraP2 26.3.1", "known_error": "We have no test on magnets, whose masses depend strongly on the functional."}, "notes": ["A carrier's mass is the harmonic mean over directions.", "The distance to the next band is the least at one k-point, among the states within 0.1 eV of the edge.", "Spin–orbit coupling on its heavy atoms can change the masses markedly.", "The moments are held in their order, which a real crystal may have lost at 300 K. Another order, even of nearly the same energy, can halve or double a heavy mass.", "Coordinates of k are in the reciprocal axes of the conventional cell.", "The remaining notes are on the crystal's structure and ground state.", "The gap in r²SCAN is typically 20 to 30% too narrow, by our tests.", "r²SCAN can choose the wrong magnetic order, or give one to a crystal that really has none."], "caution": "The crystal's structure or ground state is in some doubt; see the notes after the results.", "structure": {"cell": {"a": 13.446, "b": 3.976, "c": 10.41, "beta": 130.22}, "sites": [["Gd", "4i", 0.2461, 0, 0.3612], ["Gd", "4i", 0.442, 0, 0.1501], ["N", "4i", 0.351, 0, 0.6384], ["Se", "2a", 0, 0, 0], ["Se", "4i", 0.1635, 0, 0.7699]], "relaxed_in": "r²SCAN", "starting_structure": "a calculated one, made by putting other elements into a structure from the Materials Project or the Crystallography Open Database and relaxing it with the learned potential PET-OMat"}, "values": {"electron_mass_mₑ": 1.0, "electron_masses_by_direction_mₑ": {"along b": 0.44, "at 18° from a": 2.3, "at 18° from the normal to the ab plane": 4.8}, "electron_density_of_states_mass_mₑ": 2.0, "effective_density_of_conduction_states_at_300_K_per_cm3": 7e+19, "conduction_bottom_at": "zone-boundary point k = (1, 0, 0)", "distance_to_the_next_conduction_band_of_its_spin_eV": 0.91, "hole_mass_mₑ": 0.94, "hole_masses_by_direction_mₑ": {"at 7° from the normal to the ab plane": 0.44, "along b": 1.5, "at 7° from a": 3.6}, "hole_density_of_states_mass_mₑ": 1.3, "effective_density_of_valence_states_at_300_K_per_cm3": 3.5e+19, "valence_top_at": "zone-boundary point k = (1, 0, −0.5)", "distance_to_the_next_valence_band_of_its_spin_eV": 0.45}, "ground_state": {"method": "r²SCAN", "program": "dft", "energy_above_hull_meV_per_atom": 0, "magnetic_order": "antiferromagnetic"}, "notes_on_the_results": {"notes": ["The remaining notes are on the crystal's structure and ground state.", "In rougher runs, whose k-points may differ, another magnetic order lies only 2.5 meV per Gd above the one that is given, and has a gap in r²SCAN that is about 0.4 eV narrower."]}, "run_times": {"this_property": ["r²SCAN single point with band energies, 6 runs (9 atoms, 180 k-points, spin-polarised): from 28 s (bands at 1 k-point) to 86 s (bands at 275 k-points) on 16 vCPUs, summing to 5.4 min.", "BoltzTraP2, band interpolation and Boltzmann transport (9 atoms, 6 bands, 589 irreducible k-points): 7 s on 4 vCPUs (AMD EPYC).", "Together these used 87 vCPU-minutes."]}}